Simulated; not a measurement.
{"formula": "NiTiO3", "space_group": "R-3", "property": "the electronic and static permittivities, Born charges and optical vibrations at Γ", "method": {"name": "the dielectric response, starting from the crystal as relaxed in RPBE", "program": "our DFT code", "run_in": "RPBE", "as_run": ["Our DFT code calculated the response to a field and the vibrations at Γ by perturbation theory in RPBE, for the relaxed crystal, in its magnetic order."], "by_quantity": ["birefringence: RPBE, of the electrons alone, at long wavelengths; in size", "refractive index: RPBE, of the electrons alone, at long wavelengths"], "in_general": "Perturbation theory gives the electronic permittivity and, except in most magnets, the Born charges. Where it can't take the ground state's functional, another stands in. Harmonic vibrations give the ions' part. Against measurements, r²SCAN's electronic permittivity was typically 5% off (HSE06's 2%), at worst 31% high or 66% low, and the top frequency 3%. Across 120 crystals, r²SCAN's static permittivity was typically 4% off below 20, and 21% above. Our DFT code gives the electrons' response and force constants. A repeat uses VASP. Our own scripts take slopes where runs give only forces or Berry phases, impose symmetry and sum rules, find the modes, and apply Gonze and Lee's formulas.", "caveats": ["In our tests r²SCAN's ε∞ was 7% above measurement in GaAs, but 29% in Cu₂O, whose band edge has d states."]}, "notes": ["Our DFT code calculated the response to a field and the vibrations at Γ by perturbation theory in RPBE, for the relaxed crystal, in its magnetic order."], "caution": "Some of these results are doubtful; see the notes after them.", "values": {"electronic_permittivity": 7.78, "static_permittivity": 24.5, "refractive_index": 2.79, "birefringence": 0.155, "lowest_optical_vibration_at_Γ_in_cm⁻¹": 171, "highest_vibration_at_Γ_without_the_longitudinal_shift_in_cm⁻¹": 638, "highest_vibration_at_Γ_with_the_longitudinal_shift_in_cm⁻¹": 678}, "structure": {"cell": {"a": 5.103, "c": 14.032}, "sites": [["Ni", "6c", 0, 0, 0.1519], ["Ti", "6c", 0, 0, 0.3579], ["O", "18f", 0.0147, 0.6987, 0.2531]], "relaxed_in": "RPBE", "starting_structure": "a measured one from the Crystallography Open Database"}, "notes_on_the_results": {"notes": ["Electronic permittivity ε∞, with the ions held: 8.07 in the plane of a and b and 7.21 along c, with a mean of 7.78. Well below the gap and above the vibrations, the mean gives a refractive index of 2.790, and the birefringence is 0.155, with the lower index for a field along c. In RPBE, whose gaps are usually too narrow, the least direct gap is only 1.37 eV, so the index and the figures that follow from it may be too large. In our tests r²SCAN's ε∞ was 7% above measurement in GaAs, but 29% in Cu₂O, whose band edge has d states.", "Born charges in e, as means over directions: Ni +2.17, Ti +5.32 (principal values +4.12, +5.92 and +5.92), O −2.50 (principal values −3.87, −2.36 and −1.26).", "Static permittivity, with the ions free and the cell held: 27.9 in the plane of a and b and 17.6 along c, with a mean of 24.5. Of the 16.7 that the ions add to the mean, 8.09 comes from the vibration at 268 cm⁻¹ (kinetic energy 78% O and 19% Ni), 2.67 from that at 496 cm⁻¹ (85% O and 15% Ti) and 1.84 from that at 257 cm⁻¹ (56% Ni and 40% O). The lowest vibration that adds 0.1 or more is at 207 cm⁻¹ (46% Ti, 42% Ni and 12% O), and adds 1.06. The polar vibrations' mean frequency, weighted by what each adds and taken over inverse squares, is 292 cm⁻¹.", "Optical vibrations at Γ, without the longitudinal shift, run from 171 to 638 cm⁻¹, and number 27. The lowest one's kinetic energy is 84% Ni and 15% Ti, and the highest one's 98% O. With the field that a long polar wave brings, the highest frequency in any direction is 678 cm⁻¹, and that vibration's kinetic energy is 84% O and 16% Ti."], "on_the_method": {"caveats": ["In RPBE, whose gaps are usually too narrow, the least direct gap is only 1.37 eV, so the index and the figures that follow from it may be too large."]}}, "run_times": {"this_calculation": ["Our DFT code, RPBE DFPT Γ-point phonons, permittivity and Born charges with their ground state (10 atoms, 6×6×6 k-mesh, 6×6×6 k-mesh for the field's response in a reduced basis, spin-polarised): 7.0 min on 16 vCPUs (Intel Xeon)."]}}